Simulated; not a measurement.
{"formula": "Cs3B6H12S4Br", "space_group": "P6_3mc", "property": "Seebeck coefficient against doping and temperature", "of": {"carriers": "electrons"}, "method": {"name": "Boltzmann equation at a constant relaxation time, on r²SCAN's bands with spin–orbit coupling", "program": "The DFT code and BoltzTraP2 26.3.1", "known_error": "In our only tests with gaps over 1 eV in r²SCAN, on three oxides and TiCoSb, whose gaps reach 2.2 eV, it fell short of all 14 measured coefficients, typically by a third. Our checks add no k-points between the lines that a note describes, so a value can occasionally be off by several times what they show, above all where many bands cross near an edge, as in a supercell."}, "notes": ["Each mass is that of one parabolic band with as many electrons and the same conductivity or Seebeck coefficient.", "The values without an axis are for grains of all orientations side by side.", "While one sign of carrier conducts, the coefficient depends on how the relaxation time changes with energy, and not on its length. The second set of values has scattering in proportion to the density of states, which in doped crystals missed measurements by more, nearly always falling short, and sometimes had the wrong sign.", "The highest power factor is sought among the dopings of 10¹⁷ to 10²¹ per cm³ that give the coefficient the carriers' own sign, and leave the Fermi level within 0.5 eV of the gap.", "Doping only moves the Fermi level in the static crystal's bands, which is crude at 10²¹ per cm³. Phonon drag and polarons are left out, and whether the crystal can be so doped or so heated isn't calculated.", "The remaining notes are on the crystal's structure and ground state.", "The gap in r²SCAN is typically 20 to 30% too narrow, by our tests."], "values": {"net_doping_per_cm3": [1e+18, 1e+19, 1e+20, 1e+21], "seebeck_coefficient_microvolt_per_K": {"300 K": [-691, -493, -297, -117], "600 K": [-759, -560, -362, -166], "900 K": [-787, -588, -390, -190]}, "seebeck_coefficient_with_scattering_by_density_of_states_microvolt_per_K": {"300 K": [-660, -462, -266, -85], "600 K": [-726, -528, -330, -136], "900 K": [-763, -564, -366, -169]}, "seebeck_coefficient_by_axis_microvolt_per_K": {"a": {"300 K": [-710, -512, -315, -132], "600 K": [-772, -574, -376, -176], "900 K": [-794, -596, -397, -196]}, "c": {"300 K": [-659, -461, -264, -79], "600 K": [-724, -526, -328, -134], "900 K": [-764, -565, -367, -172]}}, "conductivity_over_relaxation_time_1e18_per_ohm_m_s": {"300 K": [0.015, 0.15, 1.5, 14], "600 K": [0.012, 0.12, 1.2, 11], "900 K": [0.0098, 0.098, 0.98, 9.0]}, "conductivity_over_relaxation_time_by_axis_1e18_per_ohm_m_s": {"a": {"300 K": [0.014, 0.14, 1.4, 15], "600 K": [0.013, 0.13, 1.3, 13], "900 K": [0.011, 0.11, 1.1, 10]}, "c": {"300 K": [0.017, 0.17, 1.6, 11], "600 K": [0.01, 0.1, 1.0, 8.0], "900 K": [0.0072, 0.072, 0.71, 6.0]}}, "fermi_level_above_the_conduction_band_bottom_eV": {"300 K": [-0.15, -0.09, -0.03, 0.06], "600 K": [-0.35, -0.23, -0.11, 0.03], "900 K": [-0.57, -0.39, -0.21, -0.02]}, "conductivity_mass_in_electron_masses": {"300 K": [1.9, 1.9, 1.9, 2.1], "600 K": [2.3, 2.3, 2.3, 2.5], "900 K": [2.9, 2.9, 2.9, 3.1]}, "seebeck_mass_in_electron_masses": {"300 K": [4.6, 4.6, 4.6, 4.4], "600 K": [3.9, 3.9, 3.9, 3.6], "900 K": [3.2, 3.2, 3.2, 2.9]}, "highest_power_factor_over_relaxation_time_1e10_W_per_m_K2_s": {"300 K": 20, "600 K": 31, "900 K": 33}, "doping_at_that_power_factor_per_cm3": {"300 K": 6e+20, "600 K": 8e+20, "900 K": 1e+21}, "seebeck_coefficient_at_that_power_factor_microvolt_per_K": {"300 K": -153, "600 K": -182, "900 K": -194}, "gap_of_these_bands_eV": 5.38}, "structure": {"cell": {"a": 10.479, "c": 8.735}, "sites": [["Cs", "6c", 0.159, 0.841, 0], ["B", "6c", 0.2349, 0.7651, 0.3727], ["B", "6c", 0.432, 0.568, 0.662], ["H", "6c", 0.4297, 0.5703, 0.8003], ["H", "6c", 0.4939, 0.5061, 0.6113], ["H", "12d", 0.1089, 0.4107, 0.329], ["S", "2b", "1/3", "2/3", 0.2904], ["S", "6c", 0.2311, 0.7689, 0.5925], ["Br", "2a", 0, 0, 0.2528]], "relaxed_in": "r²SCAN", "starting_structure": "a calculated one from the Materials Project"}, "ground_state": {"method": "r²SCAN", "program": "dft", "energy_above_hull_meV_per_atom": 0, "magnetic_order": "none"}, "notes_on_the_results": {"notes": ["The bands have a gap of 5.38 eV, against a gap of 5.44 eV without spin–orbit coupling.", "Within 0.3 eV of their bottom, the conduction bands have minima at a point near k = (0.19, 0, 0.33) (2 valleys), at Γ (one valley, 0.01 eV higher), at A (one valley, shared by 4 bands, 0.06 eV higher), at a point near k = (0, 0, 0.21) (2 valleys, 0.10 eV higher) and further off at other points. Here k is in the reciprocal axes of the conventional cell. Valleys with a barrier of under 15 meV between them count as one. Where two bands cross, the interpolation can make the crossing look like a valley.", "The sums count the calculated bands' states within 1.2 eV of the band edges, with BoltzTraP2's limit on the Fermi function's argument (fd._FD_XMAX) set to 60. For the second set, our script finds the mean squared velocity at each energy in bins of 0.005 meV, on up to eight randomly shifted k-meshes.", "BoltzTraP2 interpolated the bands from 78 k-points that symmetry leaves distinct, and misses further points near the edges by about 2 meV. The crystal's lattice planes lie up to 9.1 Å apart, so each k-point near a band edge was put on a line of 16 across the zone, at right angles to those planes. As a check, the sums were repeated with lines of half as many, with other random shifts. That changes the given tables of Seebeck coefficients and conductivities by 2% or less, with a coefficient's size taken as at least 86 μV/K and at most 500."]}, "run_times": {"this_property": ["r²SCAN+SOC single point with band energies, 2 runs (52 atoms, 3×3×3 k-mesh): 54 s (bands at 12 k-points) and 3.1 min (bands at 45 k-points) on 16 vCPUs (Intel Xeon).", "r²SCAN+SOC single point with band energies (52 atoms, 3×3×3 k-mesh, bands at 63 k-points): 5.1 min on 16 vCPUs (Intel Xeon).", "BoltzTraP2, band interpolation and Boltzmann transport, 2 runs (52 atoms, 54 bands): 21 s (42 irreducible k-points) and 22 s (78 irreducible k-points) on 4 vCPUs (AMD EPYC).", "BoltzTraP2, band interpolation and search for valleys (52 atoms, 54 bands, 21 irreducible k-points): 2 s on 4 vCPUs (AMD EPYC).", "Together these used 2.5 vCPU-hours."]}}